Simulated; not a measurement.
{"material": "amorphous SiO₂/largely crystalline HfO₂ with an oxide layer of 75% Ge and 25% Ce", "family": "dipole layers between amorphous silica and largely crystalline hafnia", "design": {"dopant": "Ge", "codopant": "Ce", "share": 25}, "added_cations_1e14_per_cm2": {"Ce": 1.81, "Ge": 5.44}, "method": "Learned potentials made this structure. NEP89 quenched the two films, and PET-MAD relaxed them, and then, with every mass set to 25 u, melted the middle of the stack at 5000 K, held it at 3200 K for 4.5 ps, cooled it to 1400 K in 9 ps and then to 100 K, and relaxed it. r²SCAN at 500 eV (PAW, Γ point, dipole correction) then relaxed it for up to 12 steps, towards 0.12 eV/Å. Atoms tagged 0 stayed where the potentials put them, and those tagged 2 moved as one body. The undoped stacks' and crystalline oxides' values were calculated beforehand in the DFT code, with the same PAW files. A threshold shift is the vacuum step of a blank, which is the same stack with a layer of HfO₂, less this stack's.", "check_against_measurements": "This method missed its check: for six elements, differences between mean shifts were 0.32 V off, where 0.25 was allowed and predicting no change gives 0.44. That supports a large change's direction, and not its size. The other quantities are unchecked. No measured shift was compared for Ce. No measured shift was compared for Ge.", "limits": "There is no silicon channel, gate metal or fixed charge, and the layer was put at the interface by hand. The potentials have no explicit long-range electrostatics. PET-MAD's energies favour large dipoles more than r²SCAN's do, so it probably exaggerates differences between layers. The slab's free faces can set its gap. The melt's height is fixed by an assumed volume for each oxide, which the added thickness mostly repeats.", "note": "This is one small glass. Its step scatters from glass to glass by 0.6 to 1.2 V, depending on the layer, so only the mean of many is a prediction. A state's shares are as the DFT code divides it among the atoms, and another division would give other shares.", "zero_of_the_shifts": "The blank only adds HfO₂ to HfO₂, which should shift nothing, yet its vacuum step lies 0.26 ± 0.05 V from that of the stack with no layer, for an unknown cause. So the zero of these shifts is unsure by about that much, and those from the blank were mostly more negative than the measured ones.", "threshold_shift_of_all_cells_V": {"mean": -0.281, "standard_error": 0.07, "cells": 121, "mean_from_the_stack_with_no_layer": -0.006}, "r2SCAN": {"vacuum_step_hafnia_less_silica_eV": -1.599, "slab_gap_eV": 1.441, "highest_filled_state_shares": {"Si": 0.0, "O": 0.96, "Hf": 0.04, "Ce": 0.0, "Ge": 0.0}, "lowest_empty_state_shares": {"Si": 0.0, "O": 0.04, "Hf": 0.0, "Ce": 0.96, "Ge": 0.0}, "threshold_shift_V": -0.002, "largest_force_left_eV_per_angstrom": 0.06, "dopants": {"Ce": {"effective_coordination_number": 4.53, "oxygen_bond_angstrom": 2.197, "share_of_its_oxygens_on_Si": 0.33, "share_of_its_oxygens_on_Hf": 0.44}, "Ge": {"effective_coordination_number": 4.04, "oxygen_bond_angstrom": 1.763, "share_of_its_oxygens_on_Si": 0.24, "share_of_its_oxygens_on_Hf": 0.52}}, "Si_O_Si_bridges": 44, "oxygens_on_one_Si": 8, "O_O_bonds": 0}, "structure_from_the_learned_potentials": {"cell_angstrom": [10.5, 10.5, 29.0], "elements": "Si Si Si Si O Si O O O O O O O O Si O Si O O O O Si Si O Si O Si Si O Si O Si O O Si O O Si Si O Si O O O Si O Si O O O O O O O O Si O O O Si O O O O O O Si O O O Si O O O O Hf Hf Hf O O Hf O Hf O Hf O O Hf O O Hf Hf O O Hf Hf O O Hf Hf O O O O Hf O O Hf O Hf O O Hf O O O O O O O Hf O O O O Hf Hf O O O O O Hf Hf O O O O O O O O Hf Hf O O Ce O Ge Ge O Ge Ge O Ge O O O O O Ge Ce O O O O O O", "tags": "101101010100101010011001100100000010100100011100110111110010110101011110122222222111122111122121111111221112212121212212111211212211122212122222111111111111111111111111", "positions_angstrom": [[5.814, 10.202, 12.872], [0.029, 0.477, 6.14], [4.279, 1.178, 10.803], [1.389, 1.071, 9.803], [0.359, 4.674, 5.501], [9.302, 2.478, 10.976], [9.82, 3.483, 7.523], [8.446, 1.194, 11.458], [0.684, 6.24, 7.711], [6.76, 9.649, 11.677], [0.181, 1.954, 5.489], [3.672, 9.9, 7.793], [10.155, 7.427, 10.068], [10.15, 7.222, 5.512], [4.422, 3.866, 9.445], [7.643, 7.976, 5.59], [10.324, 6.093, 9.12], [6.54, 6.491, 7.388], [8.519, 3.264, 5.22], [4.994, 0.133, 9.776], [1.237, 8.328, 11.984], [5.299, 6.483, 8.4], [2.772, 0.63, 7.191], [2.645, 1.094, 10.825], [8.202, 10.137, 11.155], [7.267, 3.893, 7.443], [9.726, 9.904, 8.661], [1.942, 4.953, 10.863], [4.418, 3.445, 7.892], [9.18, 8.419, 6.017], [9.658, 9.838, 5.341], [4.358, 3.107, 6.321], [4.987, 6.878, 5.309], [2.139, 1.494, 8.419], [9.043, 3.492, 13.889], [1.559, 10.446, 6.349], [9.673, 5.969, 18.023], [0.732, 6.16, 6.081], [6.57, 6.749, 5.8], [5.235, 8.001, 9.008], [3.713, 6.039, 5.972], [9.44, 8.628, 7.636], [3.912, 6.239, 7.576], [4.915, 2.634, 10.404], [4.291, 9.308, 9.168], [2.459, 6.453, 10.565], [8.556, 4.02, 8.398], [9.779, 0.637, 7.585], [4.652, 0.659, 12.28], [9.673, 6.778, 12.643], [2.232, 6.563, 5.579], [1.981, 4.558, 12.448], [5.307, 5.263, 9.507], [8.394, 9.936, 9.563], [8.459, 3.218, 9.798], [10.214, 7.931, 11.629], [7.074, 5.351, 5.15], [8.817, 5.601, 8.721], [7.046, 7.597, 17.896], [9.993, 3.36, 5.912], [0.471, 4.967, 10.138], [3.656, 7.618, 12.518], [3.708, 4.437, 5.624], [0.594, 10.132, 9.541], [3.584, 1.677, 6.232], [9.488, 3.328, 12.342], [7.146, 3.866, 5.818], [2.901, 4.04, 9.955], [3.116, 8.909, 10.2], [0.26, 2.069, 10.38], [2.638, 7.859, 11.313], [5.812, 2.971, 5.588], [9.86, 3.495, 19.258], [0.76, 6.665, 23.798], [7.763, 6.664, 23.79], [4.263, 0.046, 22.32], [6.012, 2.71, 23.42], [7.762, 0.048, 22.322], [6.012, 4.181, 22.028], [9.514, 6.709, 21.835], [9.511, 2.71, 23.427], [7.62, 8.035, 20.209], [4.219, 9.523, 17.883], [7.8, 0.239, 20.129], [0.727, 9.777, 18.214], [6.013, 6.708, 21.835], [9.513, 4.181, 22.036], [3.09, 1.821, 16.441], [2.421, 2.81, 18.215], [4.197, 5.609, 20.19], [3.99, 4.238, 18.55], [7.763, 5.295, 22.317], [7.758, 3.858, 23.848], [6.209, 10.113, 18.357], [0.763, 5.297, 22.323], [8.261, 4.434, 18.598], [9.92, 4.74, 14.521], [7.849, 5.576, 20.195], [0.924, 6.165, 16.875], [2.775, 1.36, 19.65], [0.745, 8.384, 20.101], [5.325, 9.082, 13.931], [2.509, 1.461, 21.838], [2.511, 9.434, 22.036], [9.343, 1.704, 19.664], [0.678, 0.721, 19.827], [4.514, 0.373, 15.862], [0.76, 0.048, 22.323], [6.014, 1.458, 21.837], [5.998, 6.649, 19.647], [2.508, 6.712, 21.839], [2.125, 5.615, 15.229], [4.262, 5.296, 22.319], [8.189, 3.76, 16.693], [4.264, 6.662, 23.793], [5.606, 6.63, 15.778], [9.511, 9.432, 22.031], [4.263, 3.855, 23.846], [4.258, 1.115, 18.148], [6.013, 9.43, 22.031], [5.873, 1.375, 19.631], [4.376, 0.179, 20.345], [9.305, 8.973, 18.465], [0.762, 1.415, 23.798], [0.098, 7.326, 15.439], [9.695, 7.154, 19.804], [2.512, 2.71, 23.423], [9.396, 2.169, 14.821], [7.761, 9.106, 23.848], [0.759, 9.108, 23.849], [1.338, 7.826, 17.793], [0.79, 5.845, 20.218], [2.38, 7.074, 19.698], [2.511, 7.96, 23.424], [4.263, 9.105, 23.847], [0.762, 3.858, 23.85], [4.47, 3.499, 16.674], [7.762, 1.415, 23.797], [4.435, 7.895, 19.128], [4.261, 1.413, 23.792], [2.512, 4.182, 22.034], [9.512, 1.461, 21.841], [6.012, 7.958, 23.42], [9.511, 7.959, 23.421], [6.69, 0.706, 13.828], [7.975, 6.619, 15.074], [6.073, 4.389, 15.483], [7.22, 9.345, 15.913], [6.202, 0.221, 15.429], [2.682, 4.359, 14.087], [9.317, 9.234, 11.887], [7.626, 9.236, 18.938], [7.002, 7.633, 16.132], [2.548, 5.649, 18.143], [8.608, 2.05, 16.385], [4.376, 4.9, 14.058], [6.008, 5.045, 18.323], [7.433, 2.655, 19.292], [2.585, 9.789, 19.002], [7.457, 3.839, 13.99], [9.584, 6.464, 14.35], [3.864, 7.429, 14.576], [3.638, 8.413, 16.347], [9.414, 1.128, 17.653], [1.697, 0.432, 16.874], [2.467, 2.787, 14.789], [6.912, 1.577, 16.334], [4.388, 2.818, 19.956]]}, "structure_after_r2SCAN": {"cell_angstrom": [10.5, 10.5, 29.0], "elements": "Si Si Si Si O Si O O O O O O O O Si O Si O O O O Si Si O Si O Si Si O Si O Si O O Si O O Si Si O Si O O O Si O Si O O O O O O O O Si O O O Si O O O O O O Si O O O Si O O O O Hf Hf Hf O O Hf O Hf O Hf O O Hf O O Hf Hf O O Hf Hf O O Hf Hf O O O O Hf O O Hf O Hf O O Hf O O O O O O O Hf O O O O Hf Hf O O O O O Hf Hf O O O O O O O O Hf Hf O O Ce O Ge Ge O Ge Ge O Ge O O O O O Ge Ce O O O O O O", "tags": "101101010100101010011001100100000010100100011100110111110010110101011110122222222111122111122121111111221112212121212212111211212211122212122222111111111111111111111111", "positions_angstrom": [[5.936, 10.401, 12.866], [0.029, 0.477, 6.14], [4.296, 1.204, 10.792], [1.411, 1.071, 9.803], [0.359, 4.674, 5.501], [9.389, 2.554, 10.951], [9.82, 3.483, 7.523], [8.568, 1.281, 11.493], [0.684, 6.24, 7.711], [6.849, 9.785, 11.687], [0.181, 1.954, 5.489], [3.672, 9.9, 7.793], [10.134, 7.494, 10.014], [10.15, 7.222, 5.512], [4.435, 3.882, 9.434], [7.643, 7.976, 5.59], [10.32, 6.129, 9.109], [6.54, 6.491, 7.388], [8.519, 3.264, 5.22], [5.01, 0.138, 9.787], [1.268, 8.262, 11.962], [5.299, 6.483, 8.4], [2.772, 0.63, 7.191], [2.664, 1.105, 10.832], [8.29, 10.24, 11.154], [7.267, 3.893, 7.443], [9.726, 9.904, 8.661], [2.033, 5.07, 10.836], [4.418, 3.445, 7.892], [9.18, 8.419, 6.017], [9.658, 9.838, 5.341], [4.358, 3.107, 6.321], [4.987, 6.878, 5.309], [2.139, 1.494, 8.419], [9.277, 3.724, 13.787], [1.559, 10.446, 6.349], [9.96, 6.413, 17.928], [0.732, 6.16, 6.081], [6.57, 6.749, 5.8], [5.219, 8.0, 9.021], [3.713, 6.039, 5.972], [9.44, 8.628, 7.636], [3.912, 6.239, 7.576], [4.928, 2.655, 10.388], [4.297, 9.325, 9.163], [2.643, 6.526, 10.525], [8.556, 4.02, 8.398], [9.779, 0.637, 7.585], [4.706, 0.763, 12.284], [9.599, 6.89, 12.59], [2.232, 6.563, 5.579], [2.115, 4.778, 12.443], [5.336, 5.263, 9.5], [8.402, 10.007, 9.562], [8.473, 3.237, 9.802], [10.233, 7.986, 11.571], [7.074, 5.351, 5.15], [8.817, 5.601, 8.721], [7.328, 8.027, 17.826], [9.993, 3.36, 5.912], [0.538, 5.093, 10.167], [3.754, 7.874, 12.49], [3.708, 4.437, 5.624], [0.591, 10.146, 9.548], [3.584, 1.677, 6.232], [9.662, 3.479, 12.245], [7.146, 3.866, 5.818], [2.916, 4.074, 9.948], [3.071, 8.99, 10.155], [0.316, 2.126, 10.324], [2.706, 7.93, 11.294], [5.812, 2.971, 5.588], [10.175, 3.971, 19.147], [1.095, 7.175, 23.699], [8.099, 7.174, 23.692], [4.598, 0.556, 22.221], [6.348, 3.22, 23.322], [8.098, 0.558, 22.223], [6.348, 4.691, 21.929], [9.85, 7.219, 21.736], [9.847, 3.22, 23.328], [7.936, 8.512, 20.134], [4.533, 9.959, 17.812], [8.124, 0.711, 20.034], [1.025, 10.244, 18.143], [6.349, 7.218, 21.736], [9.848, 4.691, 21.937], [3.41, 2.218, 16.371], [2.75, 3.263, 18.117], [4.523, 6.068, 20.091], [4.308, 4.714, 18.446], [8.098, 5.806, 22.218], [8.094, 4.368, 23.749], [6.544, 10.565, 18.243], [1.098, 5.808, 22.224], [8.556, 4.89, 18.489], [10.169, 4.956, 14.41], [8.183, 6.05, 20.09], [1.198, 6.6, 16.821], [3.098, 1.821, 19.559], [1.061, 8.86, 20.009], [5.513, 9.288, 13.945], [2.844, 1.971, 21.739], [2.847, 9.944, 21.938], [9.672, 2.196, 19.593], [1.003, 1.195, 19.759], [4.827, 0.72, 15.812], [1.096, 0.558, 22.224], [6.35, 1.968, 21.738], [6.322, 7.114, 19.554], [2.844, 7.222, 21.74], [2.372, 5.964, 15.173], [4.598, 5.806, 22.22], [8.482, 4.129, 16.609], [4.6, 7.173, 23.694], [5.813, 7.013, 15.732], [9.847, 9.942, 21.932], [4.599, 4.366, 23.747], [4.576, 1.559, 18.057], [6.349, 9.94, 21.932], [6.194, 1.848, 19.523], [4.711, 0.654, 20.244], [9.609, 9.419, 18.359], [1.097, 1.925, 23.699], [0.304, 7.596, 15.285], [10.005, 7.623, 19.7], [2.848, 3.22, 23.324], [9.636, 2.424, 14.737], [8.096, 9.616, 23.749], [1.095, 9.618, 23.75], [1.555, 8.284, 17.684], [1.117, 6.324, 20.108], [2.692, 7.563, 19.605], [2.846, 8.47, 23.326], [4.598, 9.615, 23.748], [1.098, 4.368, 23.752], [4.808, 3.917, 16.58], [8.098, 1.925, 23.698], [4.755, 8.365, 19.079], [4.597, 1.924, 23.693], [2.848, 4.692, 21.935], [9.847, 1.971, 21.742], [6.348, 8.468, 23.322], [9.847, 8.469, 23.322], [6.827, 0.972, 13.728], [8.188, 6.805, 15.136], [6.348, 4.81, 15.362], [7.534, 9.662, 15.75], [6.516, 0.575, 15.388], [2.925, 4.717, 14.025], [9.428, 9.343, 11.85], [7.948, 9.71, 18.863], [7.241, 7.978, 16.07], [2.865, 6.128, 18.042], [8.908, 2.425, 16.325], [4.618, 5.257, 13.983], [6.329, 5.494, 18.225], [7.762, 3.12, 19.215], [2.898, 10.246, 18.916], [7.698, 4.104, 13.911], [9.755, 6.658, 14.302], [4.035, 7.78, 14.569], [3.86, 8.803, 16.356], [9.745, 1.555, 17.603], [2.011, 0.866, 16.796], [2.762, 3.151, 14.732], [7.228, 1.923, 16.264], [4.724, 3.291, 19.834]]}, "run_times": ["melt and quench of 2 cells with the learned potential PET-MAD, 64 runs (168 atoms): 2,099 to 6,248 s each on 4 vCPUs (AMD EPYC, Intel Xeon).", "r²SCAN relaxation, 127 runs (168 atoms): 336 to 10,335 s each on 16 vCPUs (AMD EPYC, Intel Xeon).", "HSE06 single point, 4 runs (168 atoms): 605 to 1,280 s each on 16 vCPUs (AMD EPYC, Intel Xeon)."]}